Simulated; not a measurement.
{"formula": "WO(P2O7)", "space_group": "Pnma", "property": "Bader charges", "method": {"name": "r²SCAN, with Bader's analysis of the density", "program": "our DFT code", "known_error": "In our tests on over 100 crystals, our DFT code's and VASP's mean charges of an element differed by 0.01 e in the median, and by about 0.3 e at most, in perchlorates, where our DFT code's match a calculation with all the electrons."}, "notes": ["Sites are numbered by element in the order of the structure's list, and are given only where an element's atoms differ by 0.05 e or more.", "A Bader charge is not an oxidation state: in a salt it's usually smaller, and in an alloy it also counts how the atoms share the space.", "Our own script averages the atoms' charges, and gives any maximum of the density on a bond between two like atoms of a non-metal or metalloid to those atoms.", "The values leave out spin–orbit coupling.", "The remaining notes are on the crystal's structure and ground state.", "The gap in r²SCAN is typically 20 to 30% too narrow, by our tests."], "caution": "The crystal's structure or ground state is in some doubt; see the notes after the results.", "structure": {"cell": {"a": 10.396, "b": 5.197, "c": 11.496}, "sites": [["W", "4c", 0.1812, 0.25, 0.1384], ["P", "4c", 0.0341, 0.25, 0.8526], ["P", "4c", 0.1244, 0.25, 0.6147], ["O", "4c", 0.1012, 0.25, 0.9669], ["O", "4c", 0.1403, 0.25, 0.755], ["O", "4c", 0.2384, 0.25, 0.2755], ["O", "4c", 0.4918, 0.25, 0.9239], ["O", "8d", 0.0482, 0.5103, 0.1677], ["O", "8d", 0.2102, 0.0154, 0.5797]], "relaxed_in": "r²SCAN", "starting_structure": "a calculated one from the Alexandria database"}, "values": {"mean_charges_e": {"W": 3.2, "P": 3.89, "O": -1.37}, "charges_of_unlike_sites_e": {"P1": 3.93, "P2": 3.85, "O1": -1.51, "O2": -1.59, "O3": -0.78, "O4": -1.47, "O5": -1.44, "O6": -1.37}, "mean_basin_volumes_Å3": {"W": 8.9, "P": 2.9, "O": 16.5}}, "ground_state": {"method": "r²SCAN", "program": "our DFT code", "energy_above_hull_meV_per_atom": 23, "magnetic_order": "none"}, "notes_on_the_results": {"notes": ["The basins leave out 6% of the cell, where the density is under 0.001 electrons per bohr³.", "The remaining notes are on the crystal's structure and ground state.", "The crystal's relaxation began in space group P2_12_12_1 with 44 atoms in the primitive cell, and ended within 0.03 Å of the higher symmetry of space group Pnma.", "Started from a learned potential's guess instead, DFT relaxes the crystal into another form, with space group Pnma and 12.57 Å³ per atom, which is 8 meV per atom lower.", "The crystal lies 23 meV per atom above another structure of this formula, one from the Materials Project in space group C2/m."]}, "run_times": {"this_property": ["Our DFT code, r²SCAN single point with Bader charges (44 atoms, 72 k-points): 71 s on 16 vCPUs (Intel Xeon)."]}}